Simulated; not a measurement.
{"formula": "BiVO4", "space_group": "Pbcn", "property": "point defect", "of": {"defect": "interstitial Bi"}, "method": {"name": "r²SCAN supercell at one k-point, searched from several starting structures in PBEsol, relaxed in VASP, given its energies by single points in our DFT code, corrected for its size, and set against HSE06's band edges", "program": "VASP 6.6.1 for the supercells' structures, with our DFT code for their energies, our DFT code for the band edges and the permittivity, and pydefect 0.10.1 for the correction", "known_error": "This sort of defect wasn't checked systematically, but donors' levels deeper than 0.1 eV were 0.4 eV from measured ones on average, and anion vacancies' 0.6 eV; formation energies were 0.5 eV off for Schottky and Frenkel pairs, nearly all in halides, and a like calculation of neutral oxygen vacancies was 0.8 eV off. All those tests but the oxygen vacancies' had VASP's energies for the supercells, and not our DFT code's. The cells weren't relaxed again in our DFT code, which would usually change the energies only slightly. A capture's relaxation and emission peak are more sensitive to that."}, "notes": ["Each charge's spin was chosen at a k-point that splits degenerate levels, and in PBEsol unless another came close there, so a higher one may be the true one. Only its likeliest places were calculated, so a lower one may have been missed. Only the nearest neighbours are listed, so longer bonds may be left out. In such a compound of Bi and V, HSE06's gap may be too wide as well as too narrow, and the levels' depths err with it. The edges' error also passes into the formation energies of charged states, and of those with a shallow or localised carrier.", "The remaining notes are on the crystal's structure and ground state.", "A real form can lie above another if it is made at high pressure or temperature. DFT can also misrank two forms, as r²SCAN puts rutile above anatase, and hcp Co above bcc.", "With spin–orbit coupling a gap in r²SCAN is usually too narrow, so it needn't be nearer the real one than the gap without."], "caution": "Some of these results are doubtful; see the notes after them.", "structure": {"cell": {"a": 5.023, "b": 11.979, "c": 5.307}, "sites": [["Bi", "4c", 0, 0.1148, 0.25], ["V", "4c", 0, 0.3935, 0.25], ["O", "8d", 0.1467, 0.3076, 0.0436], ["O", "8d", 0.2442, 0.0343, 0.9154]], "relaxed_in": "r²SCAN", "starting_structure": "a measured one from the Crystallography Open Database"}, "values": {"host_band_gap_eV": 3.73, "stable_charges": [5, 3, 1, 0], "transition_levels": [{"charges": "+5/+3", "above_valence_band_eV": 1.07, "below_conduction_band_eV": 2.66}, {"charges": "+3/+1", "above_valence_band_eV": 2.73, "below_conduction_band_eV": 1.01}, {"charges": "+1/0", "above_valence_band_eV": 2.88, "below_conduction_band_eV": 0.86}], "formation_energy_with_fermi_level_at_valence_band_top_eV": {"+5": -7.1, "+4": -5.74, "+3": -4.95, "+2": null, "+1": 0.5, "0": 3.38}, "formation_energy_with_fermi_level_in_mid_gap_eV": 0.65, "growth_for_these_energies": {"favours_the_defect": "most", "chemical_potentials_from_elements_at_0_K_eV": {"Bi": 0.0}, "in_equilibrium_with": ["elemental Bi"]}, "opposite_growth": {"chemical_potentials_from_elements_at_0_K_eV": {"Bi": -2.33}, "in_equilibrium_with": ["O₂ gas at 1000 K and 1 bar", "solid V₂O₅ from our own calculations"], "adds_to_formation_energy_eV": 2.33}, "unpaired_electrons": {"+5": 0, "+3": 0, "+1": 0, "0": 1}, "capture_of_a_carrier": {"charge_before": 5, "captures": "electron", "zero_phonon_line_eV": 2.37, "relaxation_energy_eV": 0.86, "mean_phonon_energy_meV": 61, "huang_rhys_factor": null, "classical_barrier_to_nonradiative_capture_eV": null, "emission_peak_if_radiative_eV": 1.51, "emission_width_at_300_K_eV": 0.59}}, "ground_state": {"method": "r²SCAN", "program": "our DFT code", "energy_above_hull_meV_per_atom": 8, "magnetic_order": "none"}, "notes_on_the_results": {"notes": ["Charges from +5 to −1 were calculated, in a supercell of 96 atoms whose images lie 10.6 Å apart. There, at one mean-value k-point, away from Γ, VASP relaxed 26 defect structures with PBEsol, and then, with r²SCAN, the best at each charge that the defect held. A relaxation stops, often at its first step in the second functional, once it is predicted to gain under 4 meV more in the first or 8 meV in the second, and that gain is counted. One that runs out of steps may have up to 50 meV left. The size correction (after Kumagai and Oba) uses a static permittivity taken as 34 to 189 by axis. In our DFT code's perturbation theory with r²SCAN a polar vibration is too near zero in frequency to fix the permittivity, and that vibration is taken as real and very soft.", "Aligned by the mean electrostatic potential, HSE06's valence-band top lies 0.52 eV below r²SCAN's, and its conduction-band bottom 0.46 eV above r²SCAN's, whose gap is 2.76 eV with the supercell's settings. These values leave out spin–orbit coupling, which narrows the ground state's gap by 0.16 eV. Unless it is said below, a deep level stays put while those edges move, so its depth changes by that edge's shift.", "The formation energies and levels are from single points in our DFT code with r²SCAN, at the same k-point, on the structures that VASP relaxed: the perfect cell's and the defect's at charges of +5, +4, +3, +2, +1, 0 and −1. The elements' energies are our DFT code's too, as the chemical potentials are. The structures, the spins, the orbitals that decide which states count and the relaxation that follows a capture are VASP's. So are r²SCAN's own gap and band edges above, and the energy by which the perfect crystal traps a carrier, which therefore compares only roughly with the energies here.", "The level (+5/+3) takes more than one electron at once (negative U), and there the charge +4 lies 0.29 eV higher. The level (+3/+1) takes more than one electron at once, but a charge between may be stable, so a negative U isn't shown.", "At a charge of +3, it has 6 O at 2.25 to 2.37 Å. At a charge of +1, it has 5 O at 2.25 to 2.56 Å, and one Bi atom has moved 1.5 Å away from it. At a charge of +5, it has 6 O at 2.05 to 2.16 Å. At a charge of 0, with one unpaired electron and 80% of the atoms' spin on one V, it has 5 O at 2.25 to 2.56 Å, and one Bi atom has moved 1.5 Å away from it.", "At a charge of +5 the defect can capture an electron from the conduction-band bottom, which frees 2.37 eV. The atoms then move, by 3.4 amu^½ Å in mass-weighted distance, and give 0.86 eV to phonons, so the emission peaks at 1.51 eV. Of that relaxation, 0.21 eV is the correction for the cell's size, mostly for the ions' polarisation beyond it. The motion and its forces are only those within the cell. By the forces that set off that motion, the phonons' mean energy is 61 meV. That makes the band 0.54 eV wide at half its height in the cold, and 0.59 eV at 300 K. The classical barrier to capture and the Huang–Rhys factor are too sensitive to the small forces that were left on the initial structure to be given. Any error in HSE06's gap passes into these energies. This capture is at the level (+5/+4), 1.36 eV above the valence-band top and 2.37 eV below the conduction-band bottom. That isn't among the levels above, since the state at a charge of +4 misses being stable by 0.29 eV where it comes nearest. In that state, with one unpaired electron, it has 6 O at 2.17 to 2.27 Å. Stiff modes rule the phonons' mean energy, so a Huang–Rhys factor made from it would be a lower bound. The electron is taken from its band's edge, though by this method it first traps itself in this crystal, by 0.60 eV, which would lower the zero-phonon line by as much. In our tests in GaN, this method's emission peaks were 0.15 to 0.9 eV too low.", "At a charge of +5 the correction for the cell's size is 1.4 eV. It takes the charge as a point, and hasn't been tested here at so high a charge, so what rests on that state is less sure than usual.", "With the Fermi level at the valence-band top, the formation energy is 8.65 eV at a charge of −1. By these runs that charge is never stable, and in a larger cell the defect may not keep it.", "O₂ is taken as no richer than at 1000 K and 1 bar, and all else is at 0 K. With the Fermi level near enough to the valence-band top its energy is below zero, so it would form until it had pushed the Fermi level back.", "At some charges this defect may be lower with a carrier that traps itself beside it, since such a trap wasn't sought at every charge. So the values that this is likeliest to change aren't given, and the others are for the structures that were found.", "The remaining notes are on the crystal's structure and ground state.", "The crystal lies 8 meV per atom above another structure of this formula, one from the Materials Project in space group I4_1/a.", "Without spin–orbit coupling, a wide gap in r²SCAN of an oxide of Bi is typically within about 10% of the measured edge of absorption."]}, "run_times": {"this_property": ["Our DFT code, r²SCAN single point, 9 runs: from 13 s (24 atoms, 32 k-points) to 3.0 min (97 atoms, 1 k-point, charged cell) on 4 vCPUs (Intel Xeon), summing to 11 min.", "Our DFT code, HSE06 single point with band energies (24 atoms, 36 k-points, bands at 6 k-points): 3.5 min on 16 vCPUs (AMD EPYC).", "Our DFT code, r²SCAN single point with band energies (24 atoms, 64 k-points, bands at 4 k-points): 14 s on 4 vCPUs (AMD EPYC 9R45).", "Our DFT code, r²SCAN DFPT Γ-point phonons, permittivity and Born charges with their ground state (24 atoms, 48 k-points, further k-points of its own for the field's response): 6.5 min on 16 vCPUs (Intel Xeon).", "Our DFT code, r²SCAN DFPT Γ-point phonons with their ground state (24 atoms, 192 k-points): 4.4 min on 16 vCPUs (Intel Xeon).", "pydefect, finite-size charge corrections, 33 runs: 2 to 4 s each on 4 vCPUs, summing to 81 s.", "Its runs, timed or not, include those on the perfect crystal, and any on an element, but not those behind its hull of competing phases."]}}